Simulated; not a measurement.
{"formula": "PdP2", "space_group": "Pa-3", "property": "lattice thermal conductivity", "of": {"temperature_K": 600}, "method": {"name": "the phonons' Boltzmann equation with three-phonon, four-phonon and isotope scattering, and wave-like tunnelling between branches, on forces from r²SCAN", "program": "The DFT code, phono3py 4.13 and FourPhonon 1.3, with our own scripts for the force constants", "known_error": "In our test of r²SCAN near 300 K on 44 crystals that are bonded in three dimensions, it lay typically 13% above single crystals' measured values and 50% above polycrystals', and one in ten was off by a factor of 2."}, "notes": ["The conductivity is a mean over directions, for the perfect lattice as it is at 0 K, whether or not that survives to this temperature.", "The force constants were fitted to the forces in 62 randomly displaced supercells, without the long-range forces of Born charges, for which the crystal's gap in r²SCAN is too narrow.", "The strongest bonds set the cubic forces' share, which says little of a loosely held atom.", "The carriers' medians are weighted by the heat that each mode carries, and that of the free path needn't be the product of the other two. These medians follow whichever modes still carry the heat, so more scattering can raise them.", "Branches are counted from the lowest at each wavevector.", "The phonons' mesh has 729 wavevectors, and a listed mode's share of the heat is that of all its equivalent wavevectors together. The modes nearest Γ also stand for the longer waves that the mesh misses, so their shares, and those of the lowest frequencies, depend on the mesh.", "Tunnelling between branches is in the conductivity, and is left out of the shares of the heat and of the medians.", "The grains' walls are taken to scatter every phonon.", "Wavevectors q are in the reciprocal axes of the conventional cell."], "caution": "The crystal's structure or ground state is in some doubt; see the notes after the results.", "structure": {"cell": {"a": 5.741}, "sites": [["Pd", "4a", 0, 0, 0], ["P", "8c", 0.3907, 0.3907, 0.3907]], "relaxed_in": "r²SCAN", "starting_structure": "a calculated one from the Alexandria database"}, "values": {"conductivity_W_per_m_K": 21, "isotopically_pure_conductivity_W_per_m_K": 21, "conductivity_in_100_nm_grains_W_per_m_K": 11, "frequency_below_which_heat_is_carried_in_100_nm_grains_cm-1": {"50%": 108, "90%": 230}, "percent_of_heat_by_the_lowest_three_branches_in_100_nm_grains": 71, "lattice_thermal_diffusivity_mm2_per_s": 8.2, "isochoric_heat_capacity_MJ_per_m3_K": 2.51, "heat_carriers": {"median_free_path_nm": 90, "median_speed_km_per_s": 3.6, "median_lifetime_ps": 22, "percent_of_heat_capacity_that_carries_half_the_heat": 1.7}, "frequency_below_which_heat_is_carried_cm-1": {"50%": 97, "90%": 166}, "percent_of_heat_by_frequency_cm-1": {"0 to 25": 5, "25 to 50": 13, "50 to 75": 15, "75 to 100": 22, "100 to 125": 23, "125 to 150": 9, "150 to 175": 4, "175 to 200": 2, "200 to 225": 0, "225 to 250": 2, "over 250": 3}, "percent_of_heat_by_branch": {"1": 34, "2": 23, "3": 25, "4": 4, "5": 2, "6": 1, "7 to 36": 11}, "modes_that_carry_the_most_heat": [{"branch": 3, "at": "q = (1/9, 0, 0)", "equivalent_wavevectors": 6, "frequency_cm-1": 48, "speed_km_per_s": 7.3, "lifetime_ps": 57, "percent_of_heat": 4.9}, {"branch": 3, "at": "q = (1/9, 1/9, 0)", "equivalent_wavevectors": 12, "frequency_cm-1": 61, "speed_km_per_s": 6.4, "lifetime_ps": 33, "percent_of_heat": 3.8}, {"branch": 3, "at": "q = (2/9, 1/9, 1/9)", "equivalent_wavevectors": 24, "frequency_cm-1": 102, "speed_km_per_s": 5.7, "lifetime_ps": 22, "percent_of_heat": 3.0}, {"branch": 2, "at": "q = (1/9, 0, 0)", "equivalent_wavevectors": 6, "frequency_cm-1": 23, "speed_km_per_s": 3.6, "lifetime_ps": 140, "percent_of_heat": 2.9}, {"branch": 1, "at": "q = (1/9, 1/9, 0)", "equivalent_wavevectors": 12, "frequency_cm-1": 33, "speed_km_per_s": 3.6, "lifetime_ps": 74, "percent_of_heat": 2.7}, {"branch": 1, "at": "q = (1/9, 0, 0)", "equivalent_wavevectors": 6, "frequency_cm-1": 23, "speed_km_per_s": 3.5, "lifetime_ps": 120, "percent_of_heat": 2.4}, {"branch": 2, "at": "q = (1/9, 1/9, 0)", "equivalent_wavevectors": 12, "frequency_cm-1": 44, "speed_km_per_s": 4.6, "lifetime_ps": 40, "percent_of_heat": 2.3}, {"branch": 3, "at": "q = (1/9, 1/9, 1/9)", "equivalent_wavevectors": 8, "frequency_cm-1": 71, "speed_km_per_s": 6.1, "lifetime_ps": 29, "percent_of_heat": 1.8}], "heat_capacity_weighted_anharmonic_linewidth_percent_of_frequency": 0.67, "cubic_forces_at_classical_thermal_displacements_percent_of_harmonic": 17, "four_phonon_percent_of_heat_carrying_phonons_scattering": 5, "tunnelling_percent_of_conductivity": 1}, "ground_state": {"method": "r²SCAN", "program": "dft", "energy_above_hull_meV_per_atom": 59, "magnetic_order": "none"}, "notes_on_the_results": {"notes": ["The conductivity would be 6% higher without four-phonon scattering, and unchanged in the relaxation-time approximation.", "Our own correction for the longest sound waves, which phono3py's mesh samples poorly, gives 9% of the conductivity.", "By the fitted force constants, the lowest optical mode at Γ is 143 cm⁻¹, with 68% of its kinetic energy on Pd and 32% on P; and the lowest mode of the waves that double the cell, at X, is 98 cm⁻¹, moving the atoms mostly across the wavevector, with 65% of its kinetic energy on Pd and 35% on P. A mode can be low because its atoms are heavy, so these shares needn't show which atom is held most loosely.", "A separate calculation of its harmonic spectrum, by frozen waves, found no imaginary mode at its own wavevectors.", "The remaining notes are on the crystal's structure and ground state.", "The crystal lies 59 meV per atom above another structure of this formula, one from the Materials Project in space group C2/c.", "In r²SCAN, a gap as narrow as this crystal's is often half the real one, or less."]}, "run_times": {"this_property": ["Drawing of randomly displaced supercells: 1 s on 4 vCPUs (AMD EPYC).", "r²SCAN single point, 66 runs: from 10 s (36 atoms, 3×3×3 k-mesh) to 3.4 min (60 atoms, 72 k-points) on 16 vCPUs, summing to 45 min.", "phono3py and FourPhonon, phonon Boltzmann transport with three-phonon scattering and randomly sampled four-phonon processes, after a fit of force constants to given forces (12 atoms, 729 three-phonon q-points): 83 s on 16 vCPUs (AMD EPYC).", "Together these used 12 vCPU-hours."]}}